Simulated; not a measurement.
{"formula": "ZnO", "crystal": "ZnO", "space_group": "P6_3mc", "property": "how much a point defect lowers the lattice thermal conductivity", "of": {"defect": "Pt on Zn's site", "site": "2b (0.3333, 0.6667, -0.0003)", "charge": -1, "unpaired_electrons": 1, "guest's_distance_from_that_site_in_r²SCAN_Å": 0.8, "masses_amu": {"Pt": 195.1, "Zn": 65.4}, "1e20_per_cm3_as_percent_of_the_atoms": 0.12}, "series": ["Defects on Zn's site in ZnO, at a charge of −1, as scatterers of heat", "Pt on Zn's site in ZnO, at each charge, as a scatterer of heat", "Pt on Zn's site in different crystals, at a charge of −1, as a scatterer of heat"], "method": {"programs": "VASP 6.6.1 for the forces, phono3py 4.13 for three-phonon scattering and the Boltzmann equation, FourPhonon 1.3 for four-phonon scattering, and our own scripts for the sum over the three lowest branches, isotope scattering (by Tamura's formula), relaxations, force constants and T-matrix", "steps": ["The defect's spin and starting structure were taken from a separate search of ours in VASP, among several structures. By that search's energies in r²SCAN, set against HSE06's band edges, this is its stable charge for Fermi levels from 2.37 to 2.54 eV above the valence-band top, in a gap of 2.54 eV.", "It was relaxed in r²SCAN in supercells of 72 and 192 sites, and from r²SCAN's structure in HSE06 and in PBEsol in 72, each at that method's own lattice constants, in a uniform background charge, with its spin held. Since one k-point can distort a defect in the small supercell, r²SCAN relaxed it there with 3 symmetric ones, and the force that one alone then leaves was taken out of the other two methods' relaxations. Its distances and stretching constants are given for the large supercell in r²SCAN, and for the small one in the other two. ", "In each of those, force constants were calculated for the guest and its first neighbours, and for any far-moved or spin-bearing atoms and their neighbours, by moves of ±0.02 Å, with symmetry used for equivalent atoms. In r²SCAN's small supercell that was done for the nearest 19 atoms, out to about the second neighbours, and every method takes the outer ones' part from there. HSE06 and PBEsol take the change from the small supercell to the large one from r²SCAN. Further out, to about 9 Å, the change in the force constants comes from the defect's strain and the pure crystal's third-order constants.", "Each phonon's rate of scattering is the T-matrix's, which holds to all orders for one defect in an endless crystal (after Mingo and others, 2010). It's averaged over the defect's orientations, multiplied by the concentration, and added to the phonon's other rates. A rate that is given for a frequency is a weighted mean over the phonons within about 12% of it, each scaled to it as the fourth power (or within about 20% and as the square, for the pure crystal's). So near a sharp resonance it can be far from the rate at that very frequency. Mass and bonds interfere, so their separate parts don't add up to the whole. A resonance here is a frequency at which one scattering channel's phase shift rises through an odd multiple of π/2, where that channel scatters as strongly as it can. It may be sharp or very broad, and is counted only if the shift goes on by at least 0.1π before it falls back. The shifts are found with the crystal's spectrum smoothed over about 0.2% of its highest frequency, so a resonance that needs a sharper feature of that spectrum, such as a flat band's edge, isn't counted. In 200 tests on coarser grids of frequencies and wavevectors, 96% gave the same result within 3%. In the others the lowest resonance moved by up to 60%, or was found on only one grid.", "The pure crystal was relaxed in each method, at 0 K and with no thermal expansion. HSE06's was relaxed in r²SCAN with the hybrid's change in the forces and stress added, as found in a supercell of 72 atoms.", "Its harmonic force constants come from moving each atom by ±0.02 Å, in r²SCAN in a supercell of 192 atoms. HSE06's and PBEsol's are those, plus the method's own difference from r²SCAN in 72 atoms. Each supercell has one k-point, away from Γ, and a cutoff of 420 eV. The dipoles' long-range part has VASP's Born charges in PBEsol, and the electronic permittivity in r²SCAN from our DFT code. It's multiplied by 1.09 in HSE06 and 0.88 in PBEsol, as fitted to their distant force constants.", "Its third- and fourth-order constants were fitted to the forces in small, randomly shaken supercells, in r²SCAN and in PBEsol. HSE06 has no fit of its own. It takes r²SCAN's, with the third order multiplied by 0.94, the ratio of the two methods' cubic forces in one shaken supercell.", "The conductivity is the lattice's alone, with three-phonon, four-phonon and natural isotope scattering, and is a mean over directions unless one is named. Relaxation times were summed over a mesh of 10,625 wavevectors, except in the three lowest branches, which our own script summed over 6,000 distinct ones that crowd towards Γ. There the three- and four-phonon rates are interpolated, with the three-phonon ones near Γ calculated on meshes two and four times as fine. For longer waves than were calculated, both are taken to fall as the square of the frequency. What the full solution of the Boltzmann equation adds to the relaxation times' result was taken from a mesh of 2,025 wavevectors, and the tunnelling between branches was added."], "known_error": "This method missed our pass mark against measurements at 300 K. For 11 impurities that give few free carriers, r²SCAN's added thermal resistivity is typically off by a factor of 1.6, either way, where the mark was 1.5. The worst three are off by 2.5 to 3, and the conductivity itself typically by 22%. Of 21 pairs of their samples that differ clearly, 15 are in the right order. A twelfth impurity gave no result. No oxide is in that check. It's much worse for dopants that give free carriers. For five in Si, 3C-SiC and GaN, the measured added resistivity is typically four times r²SCAN's, and can be far more, probably because the carriers' own scattering is left out. So these values aren't those of a crystal with that many free carriers. The change in the force constants is cut off beyond the nearest atoms, in every method alike. Against r²SCAN's own forces for a frozen sound wave, on ten dopants, that put the bonds' part of the scattering off by about 10% in the middle of the acoustic band, and by a typical factor of 1.5 (2.7 at worst) at the lowest frequencies tested, either way. Against published calculations of 12 defects, r²SCAN's added resistivity is within 40% for nine. For three shallow dopants it's about two to four times smaller than theirs, which we haven't explained."}, "results": {"r²SCAN": {"mean_conductivity_at_300_K_without_free_carriers_W_per_m_K": {"pure": 45.6, "1e17 per cm³": 45.5, "1e18 per cm³": 44.3, "1e19 per cm³": 37.3, "1e20 per cm³": 19.4, "1e21 per cm³": 5.87}, "defects_per_cm3_that_lower_it_by": {"a tenth": 4.4e+18, "half": 6.7e+19}, "with_1e20_defects_per_cm3": {"fall_at_300_K_percent": 57, "added_thermal_resistivity_at_300_K_m_K_per_kW": 30, "conductivity_at_300_K_with_part_of_the_scattering_W_per_m_K": {"the change of mass alone": 28.6, "the change of the bonds alone": 23.3}, "other_conductivities_W_per_m_K": {"across c, at 300 K": {"pure": 44.1, "with_defects": 18.5}, "along c, at 300 K": {"pure": 48.6, "with_defects": 21.1}, "at 200 K": {"pure": 77.9, "with_defects": 24.7}, "at 400 K": {"pure": 31.5, "with_defects": 15.9}, "at 600 K": {"pure": 18.9, "with_defects": 11.6}, "with boundaries that limit free paths to 20 nm, at 300 K": {"pure": 11.0, "with_defects": 8.17}, "with boundaries that limit free paths to 100 nm, at 300 K": {"pure": 22.2, "with_defects": 12.7}, "with boundaries that limit free paths to 1000 nm, at 300 K": {"pure": 36.3, "with_defects": 16.1}}, "below_which_half_of_the_heat_is_carried_by_relaxation_times_at_300_K": {"frequency_THz": {"pure": 2.4}, "free_path_nm": {"pure": 98}}, "mean_scattering_rates_of_phonons_at_300_K_per_ns": {"1.5 THz": {"by_their_mass_alone": 9.8, "in_the_pure_crystal": 14}, "2 THz": {"by_the_defects": 100, "by_their_mass_alone": 81, "in_the_pure_crystal": 22}, "3 THz": {"by_the_defects": 80, "by_their_bonds_alone": 74}, "4 THz": {"by_the_defects": 75, "by_their_mass_alone": 26, "by_their_bonds_alone": 71, "in_the_pure_crystal": 120}}}, "lowest_resonance": {"frequency_THz": 0.97}, "the_guest's_neighbours": [{"to": "2 O", "distance_Å": 2.05, "stretching_constant_eV_per_Å2": 10.9}, {"to": "1 O", "distance_Å": 2.36, "stretching_constant_eV_per_Å2": 1.8}, {"to": "1 O", "distance_Å": 2.83, "stretching_constant_eV_per_Å2": 0.7}], "Zn's_neighbours_in_the_pure_crystal": [{"to": "3 O", "distance_Å": 1.97, "stretching_constant_eV_per_Å2": 6.0}, {"to": "1 O", "distance_Å": 1.98, "stretching_constant_eV_per_Å2": 5.6}], "principal_stiffnesses_against_moving_that_atom_alone_eV_per_Å2": {"Pt": [6.8, 8.4, 21.1], "Zn in the pure crystal": [10.8, 11.5, 11.5]}}, "HSE06": {"mean_conductivity_at_300_K_without_free_carriers_W_per_m_K": {"pure": 51.5, "1e17 per cm³": 51.4, "1e18 per cm³": 49.8, "1e19 per cm³": 41.0, "1e20 per cm³": 21.9, "1e21 per cm³": 7.56}, "defects_per_cm3_that_lower_it_by": {"a tenth": 3.6e+18, "half": 6.4e+19}, "with_1e20_defects_per_cm3": {"fall_at_300_K_percent": 57, "added_thermal_resistivity_at_300_K_m_K_per_kW": 26, "conductivity_at_300_K_with_part_of_the_scattering_W_per_m_K": {"the change of mass alone": 31.4, "the change of the bonds alone": 28.1}, "other_conductivities_W_per_m_K": {"across c, at 300 K": {"pure": 50.4, "with_defects": 21.4}, "along c, at 300 K": {"pure": 53.7, "with_defects": 23.0}, "at 200 K": {"pure": 88.8, "with_defects": 29.2}, "at 400 K": {"pure": 35.4, "with_defects": 17.6}, "at 600 K": {"pure": 21.1, "with_defects": 12.7}, "with boundaries that limit free paths to 20 nm, at 300 K": {"pure": 11.0, "with_defects": 8.18}, "with boundaries that limit free paths to 100 nm, at 300 K": {"pure": 22.6, "with_defects": 12.8}, "with boundaries that limit free paths to 1000 nm, at 300 K": {"pure": 39.1, "with_defects": 16.9}}, "below_which_half_of_the_heat_is_carried_by_relaxation_times_at_300_K": {"frequency_THz": {"pure": 2.3}, "free_path_nm": {"pure": 140}}, "mean_scattering_rates_of_phonons_at_300_K_per_ns": {"1.5 THz": {"by_their_mass_alone": 7.8, "in_the_pure_crystal": 11}, "2 THz": {"by_the_defects": 110, "by_their_mass_alone": 65, "by_their_bonds_alone": 68, "in_the_pure_crystal": 18}, "3 THz": {"by_the_defects": 81, "by_their_mass_alone": 34, "by_their_bonds_alone": 76, "in_the_pure_crystal": 66}, "4 THz": {"by_the_defects": 77, "by_their_bonds_alone": 71, "in_the_pure_crystal": 130}}}, "the_guest's_neighbours": [{"to": "2 O", "distance_Å": 2.03, "stretching_constant_eV_per_Å2": 11.9}, {"to": "1 O", "stretching_constant_eV_per_Å2": 2.0}, {"to": "1 O", "distance_Å": 3.03, "stretching_constant_eV_per_Å2": 0.6}], "Zn's_neighbours_in_the_pure_crystal": [{"to": "3 O", "distance_Å": 1.98, "stretching_constant_eV_per_Å2": 5.6}, {"to": "1 O", "distance_Å": 1.99, "stretching_constant_eV_per_Å2": 5.2}], "principal_stiffnesses_against_moving_that_atom_alone_eV_per_Å2": {"Pt": [6.6, 8.3, 22.4], "Zn in the pure crystal": [10.6, 11.4, 11.4]}}, "PBEsol": {"mean_conductivity_at_300_K_without_free_carriers_W_per_m_K": {"pure": 44.0, "1e17 per cm³": 43.8, "1e18 per cm³": 42.6, "1e19 per cm³": 35.5, "1e20 per cm³": 18.5, "1e21 per cm³": 5.77}, "defects_per_cm3_that_lower_it_by": {"a tenth": 4e+18, "half": 6.4e+19}, "with_1e20_defects_per_cm3": {"fall_at_300_K_percent": 58, "added_thermal_resistivity_at_300_K_m_K_per_kW": 31, "conductivity_at_300_K_with_part_of_the_scattering_W_per_m_K": {"the change of mass alone": 27.6, "the change of the bonds alone": 22.2}, "other_conductivities_W_per_m_K": {"across c, at 300 K": {"pure": 42.8, "with_defects": 17.7}, "along c, at 300 K": {"pure": 46.3, "with_defects": 20.1}, "at 200 K": {"pure": 75.2, "with_defects": 23.8}, "at 400 K": {"pure": 30.4, "with_defects": 15.1}, "at 600 K": {"pure": 17.9, "with_defects": 10.9}, "with boundaries that limit free paths to 20 nm, at 300 K": {"pure": 10.4, "with_defects": 7.69}, "with boundaries that limit free paths to 100 nm, at 300 K": {"pure": 20.8, "with_defects": 11.8}, "with boundaries that limit free paths to 1000 nm, at 300 K": {"pure": 34.5, "with_defects": 15.1}}, "below_which_half_of_the_heat_is_carried_by_relaxation_times_at_300_K": {"frequency_THz": {"pure": 2.2}, "free_path_nm": {"pure": 110}}, "mean_scattering_rates_of_phonons_at_300_K_per_ns": {"1.5 THz": {"by_their_mass_alone": 11, "in_the_pure_crystal": 13}, "2 THz": {"by_the_defects": 100, "by_their_mass_alone": 94, "by_their_bonds_alone": 38, "in_the_pure_crystal": 22}, "3 THz": {"by_the_defects": 74, "by_their_mass_alone": 28, "by_their_bonds_alone": 68, "in_the_pure_crystal": 77}, "4 THz": {"by_the_defects": 67, "by_their_mass_alone": 23, "by_their_bonds_alone": 64, "in_the_pure_crystal": 120}}}, "lowest_resonance": {"frequency_THz": 1.0}, "the_guest's_neighbours": [{"to": "2 O", "distance_Å": 2.03, "stretching_constant_eV_per_Å2": 11.6}, {"to": "1 O"}, {"to": "1 O", "distance_Å": 2.81, "stretching_constant_eV_per_Å2": 0.4}], "Zn's_neighbours_in_the_pure_crystal": [{"to": "4 O", "distance_Å": 1.97, "stretching_constant_eV_per_Å2": 5.6}], "principal_stiffnesses_against_moving_that_atom_alone_eV_per_Å2": {"Pt": [6.5, 8.4, 21.6], "Zn in the pure crystal": [10.4, 10.9, 10.9]}}}, "structure": {"host": {"cell_in_Å": {"r²SCAN": {"a": 3.241, "c": 5.22}, "HSE06": {"a": 3.255, "c": 5.244}, "PBEsol": {"a": 3.236, "c": 5.225}}, "sites_in_r²SCAN": [["Zn", "2b", 0.3333, 0.6667, -0.0003], ["O", "2b", 0.3333, 0.6667, 0.3793]], "starting_structure": "a measured one from the Crystallography Open Database"}, "the_guest's_place_in_r²SCAN_as_fractions_of_the_cell": [0.559, 0.779, 0.906], "nearby_atoms_in_r²SCAN_in_Å_from_the_guest_with_x_along_a_and_y_in_the_plane_of_a_and_b": [["Pt", 0.0, 0.0, 0.0], ["O", 1.32, -1.55, -0.18], ["O", -0.68, 1.92, -0.18], ["O", -2.04, -1.17, -0.18], ["Zn", 1.03, -1.22, -2.16], ["Zn", -0.55, 1.5, -2.16], ["Zn", 2.73, -0.33, 0.5], ["Zn", 1.08, 2.53, 0.5], ["O", -0.55, -0.32, 2.76], ["O", -0.57, -0.33, -2.95], ["O", 2.7, 1.56, -0.14], ["Zn", -2.12, -1.23, -2.15], ["Zn", 1.07, -1.25, 3.05], ["Zn", -0.55, 1.56, 3.05], ["Zn", -2.31, 2.58, 0.56], ["Zn", 1.08, -3.29, 0.56]]}, "notes": {"on all the methods": ["These values are for this defect alone, spread at random, with no clusters or precipitates. The higher concentrations may be far more than the crystal can dissolve.", "A charged defect comes with free carriers or with other defects that balance its charge, and their own scattering is left out, as is any heat that carriers conduct. For a shallow dopant, the free carriers can scatter more than the dopant does.", "The charge's pull on the ions is included only within the supercell. In 16 tests in r²SCAN, carrying it on to 11 Å by Coulomb's law typically raised the added resistivity by about 10% (from −4 to +21%), so it's probably a little low here, unless other charges screen that pull. The rates at the lowest frequencies typically rose by half, and at most nearly threefold, while some others fell. In 56 more tests it moved the lowest resonance by over 10% in about a tenth, and at most by a factor of two.", "Scattering by the defect's spin, or by its hopping between equivalent distortions, is left out.", "In r²SCAN the guest has moved 0.8 Å off the site of the Zn that it replaces, so it isn't a plain substitution.", "Spin–orbit coupling is left out.", "In r²SCAN, the added resistivity at 1e20 per cm³ changes by 4.6% without the finest mesh of wavevectors, by relaxation times, and by 0.58% if the second neighbours' own force constants come from the strain alone.", "The pure crystal's own force constants and scattering rates were calculated once beforehand, in 715 core-hours, which the runs below leave out.", "VASP prints its BRMIX warning once in a charged cell's first, rough run, since that starts from neutral atoms' density. That one is harmless."]}, "run_times": ["r²SCAN relaxation in VASP, 8 runs (72 to 192 atoms): 789 to 8,064 s each on 32 vCPUs (AMD EPYC, Intel Xeon).", "r²SCAN relaxation in VASP (72 atoms): 352 s on 16 vCPUs (Intel Xeon).", "r²SCAN force constants in VASP, 13 runs (72 atoms): 1,343 to 2,808 s each on 16 vCPUs (AMD EPYC, Intel Xeon).", "the change in the force constants, and the supercell's stability, 8 runs: 1 to 2 s each on 4 vCPUs (AMD EPYC, Intel Xeon).", "r²SCAN force constants in VASP, 7 runs (192 atoms): 6,245 to 10,421 s each on 32 vCPUs (Intel Xeon).", "the T-matrix, and the Boltzmann equation in phono3py, 3 runs: 175 to 264 s each on 16 vCPUs (AMD EPYC, Intel Xeon).", "the scattering's phase shifts, for any resonances, 3 runs: 64 to 67 s each on 16 vCPUs (AMD EPYC).", "HSE06 relaxation in VASP, 2 runs (72 atoms): 1,563 to 2,988 s each on 32 vCPUs (AMD EPYC).", "HSE06 single point, with the orbitals' phases, in VASP (72 atoms): 730 s on 32 vCPUs (Intel Xeon).", "HSE06 force constants in VASP, 9 runs (72 atoms): 3,263 to 12,020 s each on 32 vCPUs (AMD EPYC, Intel Xeon).", "PBEsol relaxation in VASP (72 atoms): 671 s on 16 vCPUs (Intel Xeon).", "PBEsol force constants in VASP, 2 runs (72 atoms): 1,480 to 3,310 s each on 16 vCPUs (AMD EPYC, Intel Xeon)."]}